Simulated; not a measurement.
{"formula": "Ba2HgSn", "space_group": "Fm-3m", "property": "spin–orbit splittings at the band edges", "method": {"name": "r²SCAN with spin–orbit coupling", "program": "dft", "known_error": "In our tests on 11 semiconductors with no atom heavier than tellurium, r²SCAN's split-off energies were typically 5% under the measured ones (in Carrier and Wei, arXiv:cond-mat/0403409), while its gaps are usually too narrow, and its spin splittings have had only one test against measurement (Sakano et al., arXiv:1205.3005)."}, "notes": ["The bands, and so the gap, were made self-consistent with spin–orbit coupling, with no atom moved.", "The remaining notes are on the crystal's structure and ground state.", "With spin–orbit coupling a gap in r²SCAN is usually too narrow, so it needn't be nearer the real one than the gap without."], "caution": "The crystal's structure or ground state is in some doubt; see the notes after the results.", "values": {"r²SCAN_gap_without_the_coupling_eV": 0.19, "r²SCAN_gap_with_the_coupling_eV": 0.0}, "structure": {"cell": {"a": 8.446}, "sites": [["Ba", "8c", 0.25, 0.25, 0.25], ["Hg", "4a", 0, 0, 0], ["Sn", "4b", 0.5, 0.5, 0.5]], "relaxed_in": "r²SCAN", "starting_structure": "a calculated one from the Open Quantum Materials Database"}, "ground_state": {"method": "r²SCAN", "program": "dft", "energy_above_hull_meV_per_atom": 0, "magnetic_order": "none"}, "notes_on_the_results": {"notes": ["With the coupling any gap is under 0.05 eV in this functional, so there are no band edges to tell of.", "HSE06 with the coupling keeps a gap, of 0.10 eV.", "The remaining notes are on the crystal's structure and ground state.", "In r²SCAN, a gap as narrow as this crystal's is often half the real one, or less."]}, "run_times": {"this_property": ["r²SCAN+SOC single point with band energies (4 atoms, 5×5×5 k-mesh, with a search for the band edges over many further k-points): 10 s on 16 vCPUs (Intel Xeon)."]}}